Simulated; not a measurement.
{"formula": "LaMoN3", "space_group": "P2_1/m", "property": "relaxed structure and formation energy", "method": {"name": "r²SCAN", "program": "dft", "known_error": "On compounds other than oxides and halides in our tests, it missed measured formation enthalpies by 0.06 eV per atom and volumes by 1.6% on average. Its competing phases and elements may have used any of our builds. Put on one zero, their energies agreed within 0.13 meV per atom in nine of ten, but about one magnetic run in fifty ended in another state."}, "notes": ["A learned potential took the relaxation's first steps, and DFT finished it. No distortion of lower symmetry was looked for, except any that an order of spins or orbitals brings, so the crystal may be unstable against one.", "The hull is built from a list of measured and predicted phases of these elements, in the same method. Most of those were relaxed by a learned potential and then loosely by DFT, which in a few left the potential's cell as it was.", "In our tests the cohesive energies of 22 transition metals missed by 0.4 eV per atom on average, and a compound carries its elements' errors in proportion.", "A label such as N1 counts that element's sites, in the structure's order.", "The formation energy is relative to double hcp La, bcc Mo and N₂ molecules.", "The gap in r²SCAN is typically 20 to 30% too narrow, by our tests."], "structure": {"cell": {"a": 5.816, "b": 3.893, "c": 7.88, "beta": 109.04}, "sites": [["La", "2e", 0.2452, 0.25, 0.191], ["Mo", "2e", 0.1437, 0.25, 0.6679], ["N", "2e", 0.0403, 0.25, 0.865], ["N", "2e", 0.4653, 0.25, 0.734], ["N", "2e", 0.9753, 0.25, 0.3901]], "relaxed_in": "r²SCAN", "before_relaxation": {"source": "a calculated one from the Materials Project", "space_group": "P2_1/m", "cell": {"a": 5.836, "b": 3.89, "c": 7.988, "beta": 108.91}, "sites": [["La", "2e", 0.2418, 0.25, 0.1895], ["Mo", "2e", 0.1448, 0.25, 0.6692], ["N", "2e", 0.0415, 0.25, 0.8669], ["N", "2e", 0.4687, 0.25, 0.737], ["N", "2e", 0.9799, 0.25, 0.3903]]}}, "values": {"formation_energy_eV_per_atom": -1.07, "energy_above_hull_meV_per_atom": 31, "cohesive_energy_eV_per_atom": 5.86, "band_gap_eV": 1.65, "gap_is_direct": true, "least_direct_gap_eV": 1.65, "density_g_per_cm3": 5.45, "volume_Å3_per_atom": 16.86, "magnetic_order": "none", "dimensions_of_bonding": 3, "is_polar": false, "nearest_neighbours_Å": {"Mo–N": 1.77, "La–N": 2.45}, "neighbours": {"La": "6 N at 2.45 to 2.56 Å, 2 Mo at 3.43 Å and 4 La (2 at 3.89 and 2 at 3.92 Å) [4 more Mo at 3.88 to 3.99 Å]", "Mo": "5 N (2 at 1.77 to 1.84 and 3 at 2.07 to 2.09 Å, the nearest two 111° apart), 2 Mo at 3.27 Å and 2 La at 3.43 Å [MoN₅ square pyramid]", "N1": "1 Mo at 1.84 Å and 3 La (1 at 2.45 and 2 at 2.50 Å)", "N2": "1 Mo at 1.77 Å and 2 La at 2.51 Å", "N3": "3 Mo (2 at 2.07 and 1 at 2.09 Å) and 1 La at 2.56 Å"}, "lowest_mixture_of_other_formulas": [{"formula": "La2MoN4", "space_group": "P2_1/c", "share_of_atoms": 0.7, "formation_energy_eV_per_atom": -1.37, "structure_is_by_analogy": true}, {"formula": "Mo5N6", "space_group": "P6_3/mcm", "share_of_atoms": 0.22, "formation_energy_eV_per_atom": -0.595, "structure_is_by_analogy": true}, {"formula": "N2", "space_group": "Pa-3", "share_of_atoms": 0.08, "formation_energy_eV_per_atom": -0.016, "structure_is_from": "the Materials Project"}], "energy_above_that_mixture_meV_per_atom": 21}, "notes_on_the_results": {"notes": ["Through its 6 N, La shares edges with 4 La and 2 Mo, and corners with 4 Mo. Through its 5 N, Mo shares edges with 2 La and 2 Mo, and corners with 4 La and 2 Mo (Mo–N–Mo 141°).", "The crystal lies 31 meV per atom above another structure of this formula, one from the Materials Project in space group C2/c. That structure has a formation energy of −1.101 eV per atom and 16.3 Å³ per atom, and is listed with 20 atoms in its primitive cell. On its own mesh of k-points, that structure's gap is 2.4 eV in r²SCAN.", "No moments survive from a start with parallel spins.", "The band gap is direct, at Γ. The valence bands are as high at a point near k = (0.3, 0.3, −0.52), to within 0.01 eV. Here k is in the reciprocal axes of the conventional cell."]}, "run_times": {"relaxation_and_ground_state": ["The learned potential PET-MAD, first guess at the structure, which DFT may not use (10 atoms): 12 s on 4 vCPUs (AMD EPYC).", "r²SCAN single point, 2 runs (10 atoms): 10 s (50 k-points, spin-polarised) and 15 s (240 k-points) on 4 vCPUs (AMD EPYC).", "r²SCAN relaxation (10 atoms, 50 k-points, 8 steps): 17 s on 4 vCPUs (AMD EPYC).", "r²SCAN single point with band energies, 3 runs (10 atoms, 60 k-points): from 10 s (bands at 15 k-points) to 17 s (bands at 119 k-points) on 4 vCPUs (AMD EPYC), summing to 38 s.", "Together these used 6.1 vCPU-minutes."]}}